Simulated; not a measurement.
{"formula": "Ti2PdAuAl2", "space_group": "P-6m2", "property": "Mössbauer parameters", "of": {"nucleus": "197Au"}, "method": {"name": "r²SCAN", "program": "dft", "known_error": "Those of linear gold(I) were 11 to 38% too small, and those of square-planar gold(III) up to 1.9 mm/s off, most of all where the measured one is near zero. These runs use the DFT code's usual PAW data, as the ground state did."}, "notes": ["The hyperfine field rests on the calculated magnetic order, leaves out its orbital and dipolar parts, which can be as large, and isn't given as a value. It has hardly been tested at this nucleus, and may be several times off.", "Spin–orbit coupling is left out, which can move the gradients at and beside Au. In our tests it moved some heavy elements' by next to nothing, and Bi's in Bi₂Se₃ by over half.", "The gradients are those of the magnetic state, whose order, uneven filling of the orbitals or slight distortion can give a site a gradient or an asymmetry that the structure's symmetry forbids.", "The line was fitted to shifts from −1.47 to +2.45 mm/s, so one outside that range may be further off.", "The remaining notes are on the crystal's structure and ground state.", "r²SCAN can give a metal moments that are too large, or that the real one lacks, and can choose the wrong order."], "values": {"sites": {"Au": {"isomer_shift_mm_per_s": null, "quadrupole_splitting_mm_per_s": 2.17, "Vzz_1e21_V_per_m2": 20.4, "asymmetry": 0, "Vzz_axis": "along c", "contact_hyperfine_field_T": null}}}, "structure": {"cell": {"a": 4.403, "c": 5.695}, "sites": [["Ti", "2g", 0, 0, 0.2413], ["Pd", "1c", "1/3", "2/3", 0], ["Au", "1f", "2/3", "1/3", 0.5], ["Al", "1d", "1/3", "2/3", 0.5], ["Al", "1e", "2/3", "1/3", 0]], "relaxed_in": "r²SCAN", "starting_structure": "a calculated one from the Open Quantum Materials Database"}, "ground_state": {"method": "r²SCAN", "program": "dft", "energy_above_hull_meV_per_atom": 33, "magnetic_order": "ferromagnetic"}, "notes_on_the_results": {"notes": ["The parameters are for atoms at rest. Velocities are for the γ ray of 77.3 keV. The splitting has the sign of eQVzz, for the ground level's tabulated quadrupole moment Q of +547 mb (Stone, IAEA, INDC(NDS)-0833, 2021).", "At Au the isomer shift comes out as +4.92 mm/s.", "At Au the calculation gives a contact hyperfine field of −43.5 T, counted as positive along the crystal's net spin moment.", "By Löwdin's projections in the DFT code, Au's d orbitals hold 9.52 electrons, and dxy + dx²−y² − (dxz + dyz)/2 − dz² is −0.04, with z along the axis of Vzz. These counts move charge from anions to cations, so they compare only between sites with like neighbours, and to about 0.03 electron. A positive imbalance makes Vzz more positive, but uneven p orbitals, which aren't counted, often outweigh it.", "The isomer shift is against a source in Pt, from the density at the nucleus by a straight line that is fitted to the measured shifts of 12 sites. It misses those by nearly a fifth of their range, so the shift isn't given as a value."]}, "run_times": {"this_property": ["r²SCAN single point with electric field gradients (6 atoms, 5,415 k-points, spin-polarised): 4.0 min on 4 vCPUs (Intel Xeon).", "r²SCAN single point with electric field gradients on a coarser k-mesh as a check (6 atoms, 2,475 k-points, spin-polarised): 2.3 min on 4 vCPUs (Intel Xeon).", "r²SCAN single point (6 atoms, 12×12×12 k-mesh, spin-polarised): 69 s on 4 vCPUs (AMD EPYC).", "Together these used 30 vCPU-minutes."]}}